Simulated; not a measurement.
{"material": "amorphous Ta₆₂Ba₁₅Zr₁₃Ge₁₀ oxide", "family": "optical oxide films and glasses", "design": {"base": "Ta", "second": "Ba", "second_percent": 15, "third": "Ge", "third_percent": 10, "fourth": "Zr", "fourth_percent": 13}, "nominal_atomic_percent": {"Ba": 4.75, "Ge": 3.16, "O": 68.35, "Ta": 19.62, "Zr": 4.11}, "method": "One cell of this glass, which learned potentials quenched from the melt and DFT then relaxed. One cell's values scatter about the glass's. Springs kept the hot anions from pairing. So fast a quench leaves more disorder than a real glass has, and the composition may really crystallise or unmix. VASP then calculated the cells in r²SCAN+rVV10 at one k-point, without spin. A cell counts as relaxed if no force is over 0.15 eV/Å. A learned potential proposes how the ions follow a strain or a field, and directions in which it slides are pinned. That can leave one cell's modulus a fifth too high. The moduli are Voigt's averages, an upper bound. Neighbours are counted within 1.32 times the cation's usual distance to its three nearest anions, and their means are over the cations. The mean bond length averages each kind of bond's median. The formation energy is from the elements' crystals and molecules, whose runs had their own cutoff and k-meshes, with no correction. The electrons' responses are plain r²SCAN's. The spectrum is of independent electrons on a finer mesh, with the empty bands raised by HSE06's shift. Tauc's line is fitted where α is 30,000 to 200,000 per cm, and no gap is given where it ends well below the cells' lowest transitions. The index is at 633 nm, from ε∞ in a finite field, with that spectrum's dispersion.", "check_against_measurements": {"summary": "Against measurements on dense films and bulk glasses of oxides and oxynitrides, this method's mean error, and its root-mean-square error in a change, were: density 1% low and 5% (45 cases); Young's modulus 18% low and 21% (29 cases); index 1% high and 3% (34 cases); dielectric constant κ 3% low and 37% (76 cases); Tauc gap 13% low and 23% (31 cases, and 1 with no value). Over amorphous materials of all sorts, they were 1% high and 2% for 50 bond lengths, and 1% high and 13% for 53 coordination numbers. No formation energy or thermal conductivity was compared.", "properties": {"density": {"bar": "met", "least_change_taken_as_resolved": "12%"}, "Young's modulus": {"bar": "missed, with an error in a change of 21% (23% among films), against a bar of 11% and 64% for predicting no change", "least_change_taken_as_resolved": "26%"}, "refractive index": {"bar": "missed, with an error in a change of 4.1% among films, against a bar of 3.5% and 19% for predicting no change", "least_change_taken_as_resolved": "7%"}, "dielectric constant κ": {"bar": "missed, with an error in a change of 37% (45% among films), against a bar of 15% and 90% for predicting no change", "least_change_taken_as_resolved": "57%"}, "Tauc gap": {"bar": "missed, with an error in a change of 23%, against a bar of 9% and 39% for predicting no change", "least_change_taken_as_resolved": "26%"}, "mean bond length": {"bar": "missed, with an error in a change of 2.7% among films, against a bar of 2% and 22% for predicting no change", "least_change_taken_as_resolved": "4%"}, "mean coordination number": {"bar": "missed, with an error in a change of 13% (15% among films), against a bar of 10% and 69% for predicting no change", "least_change_taken_as_resolved": "17%"}}}, "atoms_in_the_cell": {"Ba": 5, "Ge": 3, "O": 69, "Ta": 20, "Zr": 4}, "density_g_per_cm3": 6.506, "youngs_modulus_gpa": 68.315, "mean_coordination": 5.906, "mean_bond_length_angstrom": 2.146, "formation_energy_ev_per_atom": -3.043, "static_dielectric_constant": 15.069, "refractive_index": 1.959, "tauc_gap_ev": 4.853, "bulk_modulus_gpa": 57.007, "shear_modulus_gpa": 26.27, "electronic_dielectric_constant": 3.704, "hse06_gap_between_levels_at_gamma_ev": 4.566, "failures": [], "structure_from_the_learned_potential": {"cubic_cell_side_angstrom": 11.667, "positions_angstrom": {"Ba": [[0.607, 6.285, 5.789], [4.734, 3.457, 4.619], [11.367, 8.528, 0.678], [1.436, 4.41, 1.499], [7.573, 0.743, 11.451]], "Ge": [[8.623, 6.732, 6.749], [8.469, 4.613, 8.861], [5.228, 2.146, 8.124]], "O": [[4.831, 7.639, 7.97], [7.005, 6.204, 6.578], [3.454, 3.332, 0.022], [1.053, 10.982, 3.776], [7.49, 5.695, 1.082], [10.973, 3.672, 5.845], [7.061, 7.966, 9.202], [2.614, 9.167, 1.554], [8.966, 8.453, 6.793], [5.419, 3.501, 7.047], [6.645, 10.247, 10.09], [7.149, 7.712, 2.909], [2.541, 7.501, 4.525], [1.317, 2.933, 7.542], [5.013, 5.672, 11.588], [9.437, 8.619, 4.161], [11.027, 0.111, 10.676], [7.902, 9.807, 0.835], [5.076, 10.329, 0.789], [1.793, 9.016, 10.736], [5.612, 10.192, 7.239], [9.43, 5.866, 8.046], [11.522, 9.672, 6.008], [11.529, 9.463, 8.783], [5.196, 8.845, 4.895], [5.096, 0.468, 4.989], [4.189, 4.671, 9.198], [2.66, 11.635, 0.058], [6.432, 3.241, 0.398], [10.094, 11.368, 4.438], [2.151, 4.018, 5.024], [9.306, 9.787, 10.119], [6.418, 7.927, 0.303], [2.118, 7.936, 7.538], [0.264, 11.07, 1.313], [1.528, 1.644, 10.097], [4.211, 5.951, 6.081], [8.421, 1.684, 5.582], [7.768, 10.729, 5.32], [9.825, 2.275, 3.512], [8.623, 3.13, 7.908], [9.086, 7.251, 11.151], [5.607, 2.293, 9.815], [11.286, 5.637, 0.163], [4.043, 9.483, 9.878], [2.174, 10.883, 8.23], [6.813, 4.959, 9.145], [2.936, 9.875, 5.716], [9.232, 4.392, 10.392], [0.657, 1.952, 3.927], [5.845, 4.85, 2.701], [6.615, 10.719, 3.168], [11.245, 4.826, 3.426], [9.776, 6.797, 2.031], [6.537, 1.027, 7.618], [3.676, 1.407, 8.014], [1.157, 7.02, 2.182], [7.077, 2.243, 2.99], [9.174, 3.856, 1.36], [0.3, 1.981, 1.214], [9.584, 6.236, 5.289], [8.302, 4.925, 3.65], [3.645, 5.943, 2.15], [8.931, 0.803, 9.253], [4.831, 8.079, 2.2], [11.634, 0.508, 8.148], [1.68, 0.907, 6.108], [9.236, 0.332, 2.076], [9.37, 11.191, 7.214]], "Ta": [[5.651, 6.39, 1.477], [9.926, 3.959, 4.229], [9.619, 9.896, 5.632], [0.815, 0.703, 0.023], [5.865, 10.556, 5.331], [0.99, 2.753, 5.574], [8.341, 1.348, 7.403], [10.301, 11.106, 9.036], [2.816, 7.538, 2.673], [1.686, 9.229, 8.832], [4.872, 3.888, 10.78], [3.36, 9.96, 0.043], [5.64, 9.236, 8.847], [7.329, 3.822, 1.931], [1.383, 10.768, 5.528], [8.759, 6.939, 3.497], [1.771, 1.286, 8.289], [9.502, 5.463, 0.268], [6.383, 9.36, 1.878], [7.895, 8.676, 10.782]], "Zr": [[3.856, 7.912, 6.119], [11.195, 0.601, 2.834], [8.208, 0.663, 3.724], [5.357, 5.543, 7.746]]}}, "structure_relaxed_by_dft": {"cubic_cell_side_angstrom": 11.521, "positions_angstrom": {"Ba": [[0.369, 6.472, 6.159], [4.689, 3.279, 4.494], [11.193, 8.568, 0.748], [1.681, 4.533, 1.728], [7.498, 0.73, 11.172]], "Ge": [[8.396, 6.535, 6.54], [8.334, 4.486, 8.764], [5.24, 2.03, 8.015]], "O": [[4.741, 7.364, 8.052], [6.781, 6.033, 6.344], [3.511, 3.238, 0.189], [0.811, 11.018, 3.852], [7.515, 5.765, 1.375], [10.822, 3.805, 5.85], [7.056, 7.765, 8.951], [2.673, 9.638, 2.094], [8.773, 8.23, 6.694], [5.469, 3.358, 6.918], [6.697, 10.062, 9.768], [6.702, 7.644, 2.828], [2.251, 7.487, 4.717], [1.146, 2.894, 7.527], [4.913, 5.63, 11.444], [8.933, 8.436, 3.981], [11.297, 0.045, 10.269], [7.981, 9.666, 0.717], [5.286, 10.521, 0.624], [1.968, 8.85, 11.01], [5.24, 9.618, 6.855], [9.263, 5.668, 7.805], [11.171, 9.374, 5.834], [0.139, 9.212, 8.874], [4.534, 8.813, 4.365], [4.95, 0.48, 4.892], [4.04, 4.457, 9.06], [2.782, 0.015, 0.185], [6.519, 3.309, 0.23], [9.781, 11.156, 4.302], [2.202, 4.045, 4.935], [9.334, 9.604, 9.875], [6.492, 7.795, 0.189], [2.22, 7.814, 7.688], [0.205, 11.066, 1.223], [1.658, 1.742, 9.92], [4.088, 5.935, 6.025], [8.199, 1.592, 5.544], [7.447, 10.498, 5.345], [9.501, 2.27, 3.504], [8.348, 2.963, 7.887], [9.114, 7.093, 10.924], [5.508, 2.165, 9.726], [11.357, 5.513, 0.211], [4.1, 9.225, 9.882], [2.366, 10.802, 8.607], [6.684, 4.885, 9.089], [2.568, 9.83, 5.9], [9.24, 4.352, 10.227], [0.416, 2.13, 3.928], [5.67, 4.655, 2.48], [6.472, 10.531, 3.104], [11.103, 4.8, 3.276], [9.724, 6.739, 2.001], [6.436, 0.746, 7.658], [3.658, 1.411, 7.753], [1.452, 7.236, 2.092], [6.787, 2.145, 2.876], [9.116, 3.799, 1.32], [0.446, 2.088, 1.196], [9.35, 6.104, 5.041], [8.077, 4.721, 3.613], [3.892, 6.234, 2.637], [9.123, 0.768, 9.102], [4.546, 8.246, 1.485], [0.226, 0.094, 7.497], [1.842, 1.066, 5.902], [9.017, 0.399, 1.974], [9.249, 10.916, 7.103]], "Ta": [[5.528, 6.367, 1.481], [9.847, 3.971, 4.205], [9.294, 9.648, 5.438], [1.02, 0.801, 0.017], [5.566, 10.339, 4.989], [1.01, 2.84, 5.547], [8.228, 1.162, 7.338], [10.372, 10.81, 8.819], [2.911, 7.847, 2.965], [1.986, 9.082, 9.066], [4.829, 3.809, 10.653], [3.46, 9.812, 0.402], [5.562, 9.009, 8.669], [7.267, 3.708, 1.897], [1.062, 10.773, 5.644], [8.399, 6.704, 3.229], [1.829, 1.24, 8.136], [9.58, 5.375, 0.28], [6.385, 9.312, 1.622], [7.898, 8.476, 10.495]], "Zr": [[3.716, 7.879, 6.167], [10.97, 0.716, 2.757], [7.997, 0.663, 3.665], [5.21, 5.368, 7.626]]}}, "run_times": ["melt and quench on the learned potential PET-MAD-S 1.6 (with VASP's single points, to correct its pressure), 6 runs (101 to 104 atoms): 5,931 to 10,053 s each on 4 vCPUs (AMD EPYC).", "r²SCAN+rVV10 relaxation in VASP, 6 runs (101 to 104 atoms): 1,567 to 2,569 s each on 16 vCPUs (AMD EPYC, Intel Xeon).", "r²SCAN response to a field in VASP, 4 runs (101 to 102 atoms): 2,487 to 4,375 s each on 16 vCPUs (AMD EPYC).", "r²SCAN response to a field in VASP (again, by damped steps, as the Born charges had missed their sum rule) (101 atoms): 4,901 s on 16 vCPUs (AMD EPYC).", "r²SCAN+rVV10 force constants in VASP, 4 runs (101 to 102 atoms): 955 to 1,382 s each on 16 vCPUs (AMD EPYC, Intel Xeon).", "r²SCAN+rVV10 elastic constants in VASP, 6 runs (101 to 104 atoms): 1,592 to 2,926 s each on 16 vCPUs (AMD EPYC).", "HSE06 levels in VASP, 4 runs (101 to 102 atoms): 338 to 376 s each on 16 vCPUs (AMD EPYC).", "r²SCAN optical spectrum in VASP, 4 runs (101 to 102 atoms): 974 to 1,413 s each on 16 vCPUs (AMD EPYC)."]}